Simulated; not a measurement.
{"series": "Ions by the loss of NH2 from M(NH2)2(NMe2), in the gas", "what_changes": "the central atom, M", "about": "These values are gathered from the members' own records, and the series may have further members that aren't given here. A pair of members is compared in the methods that have both. The methods disagree on it if two put it in opposite orders, each by more than any stated margin, and it's otherwise too close to tell if one is within that margin. Signs are counted likewise. A percentage is null where the mean size is within the margin. Agreement between methods doesn't show that they're right.", "quantities": [{"quantity": "the threshold at 0 K of dissociative attachment, with the electron on what is lost, in eV", "methods_and_checks": ["A threshold is the least energy that an electron has to bring for the parts at rest, with no barrier or resonance calculated, and a negative one means that the step gives out energy. Single points in PySCF, in a triple-zeta basis with diffuse functions (quadruple zeta for CCSD(T)), on ωB97X-D3(BJ) structures, with a shared spin–orbit shift and, unless the value is vertical, zero-point energy. A member may never have been made. Each ion has the lowest form that any start reached. Other isomers weren't searched for, and may lie lower. Thresholds of attachment aren't checked against measurements."], "members": [{"member": "e⁻ + Ti(NH2)2(NMe2) → Ti(NH2)(NMe2) + NH2⁻", "note": "Ti(NH2)(NMe2) keeps 1 imaginary mode, of up to 124i cm⁻¹, which pushing the atoms that way didn't remove.", "ωB97M-V": 3.43, "PBE0-D3(BJ)": 3.44, "r²SCAN-D4": 3.45, "B2GP-PLYP-D3(BJ)": 3.47, "CCSD(T)": 3.54}, {"member": "e⁻ + Zr(NH2)2(NMe2) → Zr(NH2)(NMe2) + NH2⁻", "note": "The methods disagree on the spin of Zr(NH2)(NMe2): the triplet is lower in PBE0-D3(BJ) and r²SCAN-D4, by up to 0.04 eV. The relaxed Zr(NH2)(NMe2) is taken as the singlet in every method. In ωB97M-V, Zr(NH2)(NMe2) is a mixture of spins (⟨S²⟩ is 0.56, against 0.00 for a pure singlet), and no energy is corrected for that.", "ωB97M-V": 3.82, "PBE0-D3(BJ)": 3.9, "r²SCAN-D4": 3.85, "B2GP-PLYP-D3(BJ)": 3.91, "CCSD(T)": 3.79}, {"member": "e⁻ + Hf(NH2)2(NMe2) → Hf(NH2)(NMe2) + NH2⁻", "ωB97M-V": 3.58, "PBE0-D3(BJ)": 3.82, "r²SCAN-D4": 4.08, "B2GP-PLYP-D3(BJ)": 3.63, "CCSD(T)": 3.44}], "agreement": {"margin": 0.05, "all methods": {"on_each_member's_sign": {"agree": 3, "disagree": 0}, "on_each_pair's_order": {"agree": 1, "disagree": 2}}, "PBE0-D3(BJ) against ωB97M-V": {"on_each_member's_sign": {"agree": 3, "disagree": 0}, "on_each_pair's_order": {"agree": 3, "disagree": 0}, "mean_difference": 0.11, "mean_absolute_difference_as_percent_of_the_mean_size": 3.0, "mean_absolute_difference_in_changes_between_members_as_percent_of_their_mean_size": 59.0}, "r²SCAN-D4 against ωB97M-V": {"on_each_member's_sign": {"agree": 3, "disagree": 0}, "on_each_pair's_order": {"agree": 2, "disagree": 1}, "mean_difference": 0.183, "mean_absolute_difference_as_percent_of_the_mean_size": 5.1, "mean_absolute_difference_in_changes_between_members_as_percent_of_their_mean_size": 123.1}, "B2GP-PLYP-D3(BJ) against ωB97M-V": {"on_each_member's_sign": {"agree": 3, "disagree": 0}, "on_each_pair's_order": {"agree": 3, "disagree": 0}, "mean_difference": 0.06, "mean_absolute_difference_as_percent_of_the_mean_size": 1.7, "mean_absolute_difference_in_changes_between_members_as_percent_of_their_mean_size": 12.8}, "CCSD(T) against ωB97M-V": {"on_each_member's_sign": {"agree": 3, "disagree": 0}, "on_each_pair's_order": {"agree": 2, "disagree": 1}, "mean_difference": -0.02, "mean_absolute_difference_as_percent_of_the_mean_size": 2.6, "mean_absolute_difference_in_changes_between_members_as_percent_of_their_mean_size": 64.1}}}, {"quantity": "the threshold at 0 K of dissociative ionisation, in eV", "methods_and_checks": ["A threshold is the least energy that an electron has to bring for the parts at rest, with no barrier or resonance calculated, and a negative one means that the step gives out energy. Single points in PySCF, in a triple-zeta basis with diffuse functions (quadruple zeta for CCSD(T)), on ωB97X-D3(BJ) structures, with a shared spin–orbit shift and, unless the value is vertical, zero-point energy. A member may never have been made. Each ion has the lowest form that any start reached. Other isomers weren't searched for, and may lie lower. The check that follows covers only the members that are marked as within it. On 16 measured thresholds of dissociative ionisation (of halomethanes, three hydrides and three carbonyls), ωB97M-V is off by a mean of 0.25 eV (2.1%), which passes the limit of 3% that was set beforehand, as do its trends."], "members": [{"member": "e⁻ + Ti(NH2)2(NMe2) → Ti(NH2)(NMe2)⁺ + NH2 + 2 e⁻", "ωB97M-V": 10.09, "PBE0-D3(BJ)": 9.99, "r²SCAN-D4": 10.03, "B2GP-PLYP-D3(BJ)": 10.08, "CCSD(T)": 10.3}, {"member": "e⁻ + Zr(NH2)2(NMe2) → Zr(NH2)(NMe2)⁺ + NH2 + 2 e⁻", "ωB97M-V": 10.15, "PBE0-D3(BJ)": 10.04, "r²SCAN-D4": 9.98, "B2GP-PLYP-D3(BJ)": 10.12, "CCSD(T)": 10.21}, {"member": "e⁻ + Hf(NH2)2(NMe2) → Hf(NH2)(NMe2)⁺ + NH2 + 2 e⁻", "ωB97M-V": 10.37, "PBE0-D3(BJ)": 10.22, "r²SCAN-D4": 10.27, "B2GP-PLYP-D3(BJ)": 10.25, "CCSD(T)": 10.37}], "agreement": {"margin": 0.05, "all methods": {"on_each_member's_sign": {"agree": 3, "disagree": 0}, "on_each_pair's_order": {"agree": 2, "disagree": 1}}, "PBE0-D3(BJ) against ωB97M-V": {"on_each_member's_sign": {"agree": 3, "disagree": 0}, "on_each_pair's_order": {"agree": 2, "disagree": 0, "too_close_to_tell": 1}, "mean_difference": -0.12, "mean_absolute_difference_as_percent_of_the_mean_size": 1.2, "mean_absolute_difference_in_changes_between_members_as_percent_of_their_mean_size": 17.9}, "r²SCAN-D4 against ωB97M-V": {"on_each_member's_sign": {"agree": 3, "disagree": 0}, "on_each_pair's_order": {"agree": 2, "disagree": 0, "too_close_to_tell": 1}, "mean_difference": -0.11, "mean_absolute_difference_as_percent_of_the_mean_size": 1.1, "mean_absolute_difference_in_changes_between_members_as_percent_of_their_mean_size": 39.3}, "B2GP-PLYP-D3(BJ) against ωB97M-V": {"on_each_member's_sign": {"agree": 3, "disagree": 0}, "on_each_pair's_order": {"agree": 2, "disagree": 0, "too_close_to_tell": 1}, "mean_difference": -0.0533, "mean_absolute_difference_as_percent_of_the_mean_size": 0.5, "mean_absolute_difference_in_changes_between_members_as_percent_of_their_mean_size": 39.3}, "CCSD(T) against ωB97M-V": {"on_each_member's_sign": {"agree": 3, "disagree": 0}, "on_each_pair's_order": {"agree": 2, "disagree": 1}, "mean_difference": 0.09, "mean_absolute_difference_as_percent_of_the_mean_size": 0.9, "mean_absolute_difference_in_changes_between_members_as_percent_of_their_mean_size": 75.0}}}, {"quantity": "the threshold at 0 K of dissociative attachment, with the electron on what remains, in eV", "methods_and_checks": ["A threshold is the least energy that an electron has to bring for the parts at rest, with no barrier or resonance calculated, and a negative one means that the step gives out energy. Single points in PySCF, in a triple-zeta basis with diffuse functions (quadruple zeta for CCSD(T)), on ωB97X-D3(BJ) structures, with a shared spin–orbit shift and, unless the value is vertical, zero-point energy. A member may never have been made. Each ion has the lowest form that any start reached. Other isomers weren't searched for, and may lie lower. Thresholds of attachment aren't checked against measurements."], "members": [{"member": "e⁻ + Ti(NH2)2(NMe2) → Ti(NH2)(NMe2)⁻ + NH2", "note": "In the reference determinant of CCSD(T), Ti(NH2)(NMe2)⁻ is a mixture of spins (⟨S²⟩ is 1.21, against 0.75 for a pure doublet), which makes CCSD(T) and B2GP-PLYP-D3(BJ) less sure.", "ωB97M-V": 3.71, "PBE0-D3(BJ)": 3.71, "r²SCAN-D4": 3.77, "B2GP-PLYP-D3(BJ)": 3.89, "CCSD(T)": 3.79}, {"member": "e⁻ + Zr(NH2)2(NMe2) → Zr(NH2)(NMe2)⁻ + NH2", "note": "In the reference determinant of B2GP-PLYP-D3(BJ), Zr(NH2)(NMe2)⁻ is a mixture of spins (⟨S²⟩ is 0.98, against 0.75 for a pure doublet), which makes B2GP-PLYP-D3(BJ) less sure.", "ωB97M-V": 4.03, "PBE0-D3(BJ)": 4.01, "r²SCAN-D4": 4.0, "B2GP-PLYP-D3(BJ)": 4.11, "CCSD(T)": 3.95}, {"member": "e⁻ + Hf(NH2)2(NMe2) → Hf(NH2)(NMe2)⁻ + NH2", "ωB97M-V": 4.24, "PBE0-D3(BJ)": 4.18, "r²SCAN-D4": 4.23, "B2GP-PLYP-D3(BJ)": 4.25, "CCSD(T)": 4.11}], "agreement": {"margin": 0.05, "all methods": {"on_each_member's_sign": {"agree": 3, "disagree": 0}, "on_each_pair's_order": {"agree": 3, "disagree": 0}}, "PBE0-D3(BJ) against ωB97M-V": {"on_each_member's_sign": {"agree": 3, "disagree": 0}, "on_each_pair's_order": {"agree": 3, "disagree": 0}, "mean_difference": -0.0267, "mean_absolute_difference_as_percent_of_the_mean_size": 0.7, "mean_absolute_difference_in_changes_between_members_as_percent_of_their_mean_size": 11.3}, "r²SCAN-D4 against ωB97M-V": {"on_each_member's_sign": {"agree": 3, "disagree": 0}, "on_each_pair's_order": {"agree": 3, "disagree": 0}, "mean_difference": 0.00667, "mean_absolute_difference_as_percent_of_the_mean_size": 0.8, "mean_absolute_difference_in_changes_between_members_as_percent_of_their_mean_size": 17.0}, "B2GP-PLYP-D3(BJ) against ωB97M-V": {"on_each_member's_sign": {"agree": 3, "disagree": 0}, "on_each_pair's_order": {"agree": 3, "disagree": 0}, "mean_difference": 0.09, "mean_absolute_difference_as_percent_of_the_mean_size": 2.3, "mean_absolute_difference_in_changes_between_members_as_percent_of_their_mean_size": 32.1}, "CCSD(T) against ωB97M-V": {"on_each_member's_sign": {"agree": 3, "disagree": 0}, "on_each_pair's_order": {"agree": 3, "disagree": 0}, "mean_difference": -0.0433, "mean_absolute_difference_as_percent_of_the_mean_size": 2.4, "mean_absolute_difference_in_changes_between_members_as_percent_of_their_mean_size": 39.6}}}]}